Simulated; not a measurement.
{"formula": "MgCdTe2", "space_group": "P-4m2", "property": "point defect", "of": {"defect": "Cd vacancy"}, "method": {"name": "r²SCAN+rVV10 supercell at one k-point, searched from several starting structures in PBEsol, corrected for its size, and set against HSE06's band edges", "program": "VASP 6.6.1, with our DFT code for the band edges and the permittivity, and pydefect 0.10.1 for the correction", "known_error": "This sort of defect wasn't checked systematically, but donors' levels deeper than 0.1 eV were 0.4 eV from measured ones on average, and anion vacancies' 0.6 eV, and localised holes were up to 0.8 eV too deep; formation energies were 0.5 eV off for Schottky and Frenkel pairs, nearly all in halides, and a like calculation of neutral oxygen vacancies was 0.8 eV off."}, "notes": ["Charges from +4 to −2 were calculated, in a supercell of 48 atoms whose images lie 12.1 Å apart. There, at one mean-value k-point, away from Γ, VASP relaxed 30 defect structures with PBEsol, and then, with r²SCAN+rVV10, the best at each charge that the defect held. A relaxation stops, often at its first step in the second functional, once it is predicted to gain under 4 meV more in the first or 8 meV in the second, and that gain is counted. One that runs out of steps may have up to 50 meV left. The size correction (after Kumagai and Oba) uses a static permittivity of 8.6 to 8.7 by axis.", "The remaining notes are on the crystal's structure and ground state.", "The gap in r²SCAN+rVV10 is typically 20 to 30% too narrow, by our tests.", "With spin–orbit coupling a gap in r²SCAN+rVV10 is usually too narrow, so it needn't be nearer the real one than the gap without."], "caution": "Some of these results are doubtful; see the notes after them.", "structure": {"cell": {"a": 4.589, "c": 6.454}, "sites": [["Mg", "1a", 0, 0, 0], ["Cd", "1c", 0.5, 0.5, 0.5], ["Te", "2g", 0, 0.5, 0.2445]], "relaxed_in": "r²SCAN+rVV10", "starting_structure": "a calculated one from the Materials Project"}, "values": {"host_band_gap_eV": 2.37, "stable_charges": [2, -1, -2], "further_charges_may_be_stable": true, "transition_levels": [{"charges": "+2/-1", "above_valence_band_eV": null, "below_conduction_band_eV": null}, {"charges": "-1/-2", "above_valence_band_eV": 1.14, "below_conduction_band_eV": 1.23, "kind": "hole localised at the defect"}], "formation_energy_with_fermi_level_at_valence_band_top_eV": {"+3": 1.75, "+2": 1.54, "0": 2.35, "-1": 2.69, "-2": 3.83}, "formation_energy_with_fermi_level_in_mid_gap_eV": 1.46, "growth_for_these_energies": {"favours_the_defect": "most", "chemical_potentials_from_elements_at_0_K_eV": {"Cd": -0.94}, "in_equilibrium_with": ["solid CdTe from the Materials Project", "solid MgTe from the Materials Project", "solid MgTe₂ from the Materials Project"]}, "opposite_growth": {"chemical_potentials_from_elements_at_0_K_eV": {"Cd": 0.0}, "in_equilibrium_with": ["elemental Cd"], "adds_to_formation_energy_eV": 0.94}, "unpaired_electrons": {"+2": 0, "-1": 1, "-2": 0}, "capture_of_a_carrier": {"charge_before": -1, "captures": "electron", "zero_phonon_line_eV": 1.23, "relaxation_energy_eV": 0.44, "mean_phonon_energy_meV": 19, "huang_rhys_factor": 22.8, "classical_barrier_to_nonradiative_capture_eV": 0.35, "emission_peak_if_radiative_eV": 0.79, "emission_width_at_300_K_eV": 0.36}}, "ground_state": {"method": "r²SCAN+rVV10", "program": "our DFT code", "energy_above_hull_meV_per_atom": 3, "magnetic_order": "none"}, "notes_on_the_results": {"notes": ["Aligned by the mean electrostatic potential, HSE06's valence-band top lies 0.25 eV below r²SCAN+rVV10's, and its conduction-band bottom 0.12 eV above r²SCAN+rVV10's, whose gap is 2.00 eV with the supercell's settings. These values leave out spin–orbit coupling, which narrows the ground state's gap by 0.25 eV. Unless it is said below, a deep level stays put while those edges move, so its depth changes by that edge's shift.", "The level (+2/−1) isn't settled, since if the localised hole comes out too deep, it comes out too near the valence band. The crossing (+2/−2) doesn't depend on that, and lies 0.57 eV above the valence-band top. At the level (−1/−2) the hole is localised on a single Te (one with 1 Cd and 2 Mg neighbours). Its energy is taken from the orbital that it empties, in the distorted cell with that orbital filled, since r²SCAN would spread it out, and moves with the valence-band top from r²SCAN to HSE06.", "At a charge of −2, its 4 nearest Te (at first 2.83 Å away) move about 0.25 Å inwards. At a charge of +2, one Te atom nearby moves 3.5 Å, into the empty site, and then has 3 Te at 2.91 to 2.96 Å. At a charge of −1 the defect has the localised hole. 70% of its orbital is on one Te. The Te's 2 bonds to Mg, of 2.73 Å, lengthen by 0.10 Å, and its bond to Cd, of 2.77 Å, lengthens by 0.10 Å. The Te moves 0.45 Å relative to those neighbours.", "At a charge of 0 it or the atoms near it can rearrange, but the best such structure that was found misses being stable by 0.04 eV where it comes nearest: its 4 nearest Te (at first 2.83 Å away) move by 0.2 to 0.7 Å inwards, and two Te have formed a bond of 2.83 Å.", "These energies put the crystal 3 meV per atom above its competing phases of other formulas, which is within the functional's error, so it is taken as level with them, which narrows the chemical potentials' range or fixes them.", "At a charge of −1 the defect can capture an electron from the conduction-band bottom, which frees 1.23 eV. The atoms then move, by 6.7 amu^½ Å in mass-weighted distance, and give 0.44 eV to phonons, so the emission peaks at 0.79 eV. Of that relaxation, 0.12 eV is the correction for the cell's size, mostly for the ions' polarisation beyond it. The motion and its forces are only those within the cell. By the forces that set off that motion, the phonons' mean energy is 19 meV, and so the Huang–Rhys factor is 23. That makes the band 0.22 eV wide at half its height in the cold, and 0.36 eV at 300 K. The two states' parabolas cross 0.35 eV up, which is the classical barrier to capture without light. Any error in HSE06's gap passes into these energies. Stiff modes rule the phonons' mean energy, so the Huang–Rhys factor is a lower bound. In our tests in GaN, this method's emission peaks were 0.15 to 0.9 eV too low.", "At a charge of 0 at least one starting structure didn't settle, or rearranged the whole cell, and is left out. At a charge of 0 or above, the vacancy's holes can bond the anions around it in many ways. So further starting structures brought those anions together, or moved one towards the empty site. The most promising new structures, if any, were also relaxed in r²SCAN+rVV10, and count where it finds them clearly lower. A still lower one isn't ruled out.", "These numbers aren't settled, and are only for information. Counted from the valence-band top, the runs put the level (+2/−1) at 0.38 eV.", "With the Fermi level less than 0.45 eV below the conduction-band bottom its energy is below zero, so it would form until it had pushed the Fermi level back.", "At a charge of +2 it has in effect become Te on Cd's site beside a vacancy of Te. No barrier to that change was calculated, so a plain vacancy may persist, with other levels. Only the nearest neighbours are listed, so longer bonds may be left out."]}, "run_times": {"this_property": ["Our DFT code, r²SCAN single point, 2 runs (4 atoms): 6 s (64 k-points) and 6 s (256 k-points) on 4 vCPUs (AMD EPYC).", "Our DFT code, r²SCAN single point with band energies, 3 runs (4 atoms): from 4 s (245 k-points, bands at 4 k-points) to 9 s (64 k-points, bands at 66 k-points) on 4 vCPUs, summing to 19 s.", "Our DFT code, HSE06 single point with band energies (4 atoms, 64 k-points, bands at 1 k-point): 11 s on 16 vCPUs (AMD EPYC).", "Our DFT code, r²SCAN DFPT Γ-point phonons, permittivity and Born charges with their ground state (4 atoms, 108 k-points, further k-points of its own for the field's response): 1.9 min on 4 vCPUs (Intel Xeon Platinum 8259CL).", "pydefect, finite-size charge corrections, 37 runs: 2 to 4 s each on 4 vCPUs, summing to 90 s.", "Its runs, timed or not, include those on the perfect crystal, and any on an element, but not those behind its hull of competing phases."]}}